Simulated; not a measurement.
{"formula": "GdPt2Si", "space_group": "Pnma", "property": "magnetic ground state among collinear orders", "method": {"name": "r²SCAN", "program": "dft", "known_error": "On compounds whose moments are Gd's in our tests, it told rightly whether a magnet has a net moment or is an antiferromagnet in 74 of 88, and gave a net moment to 14 of the 68 antiferromagnets. Its competing phases and elements may have used one too. Put on one zero, their energies agreed within 0.13 meV per atom in nine of ten, but about one magnetic run in fifty ended in another state."}, "notes": ["The moments are spins alone, and a site's is that within a sphere whose radius is about 0.4 of its atom's shortest bond.", "The values with spin–orbit coupling rest on a further run, with no atom moved and the spins started along c. All the others leave it out.", "The polarisation is averaged over about 0.1 eV.", "r²SCAN can choose the wrong magnetic order in a metal."], "caution": "Some of these results are doubtful; see the notes after them.", "values": {"magnetic_order": "ferromagnetic", "kind_of_order_is_decided_in_this_method": false, "net_moment_μB_per_formula_unit": 7.18, "magnetisation_T": 1.18, "site_moments_μB": {"Gd": 7.05}, "spin_polarisation_at_fermi_level_percent": 19, "with_spin_orbit": {"sizes_of_spin_moments_μB": {"Gd": 7.02}, "net_spin_moment_μB_per_formula_unit": 7.17}, "without_it_on_the_same_k_points": {"sizes_of_spin_moments_μB": {"Gd": 7.06}, "net_spin_moment_μB_per_formula_unit": 7.2}, "list_of_orders": [{"order": "parallel spins", "energy_meV_per_magnetic_atom": 0}, {"order": "spins opposed in half of the Gd–Gd pairs at 3.80 Å, all at 3.90 Å and all at 5.56 Å", "energy_meV_per_magnetic_atom": 2.0}, {"order": "spins opposed in all of the Gd–Gd pairs at 3.80 Å, half at 3.90 Å and all at 5.56 Å", "energy_meV_per_magnetic_atom": 3.0}, {"order": "spins opposed in none of the Gd–Gd pairs at 3.80 Å, half at 3.90 Å and all at 5.56 Å", "energy_meV_per_magnetic_atom": 4.6}]}, "structure": {"cell": {"a": 7.387, "b": 6.91, "c": 5.561}, "sites": [["Gd", "4c", 0.0271, 0.25, 0.1383], ["Pt", "8d", 0.1786, 0.0512, 0.5911], ["Si", "4c", 0.377, 0.25, 0.861]], "relaxed_in": "r²SCAN", "starting_structure": "a calculated one from the Materials Project"}, "ground_state": {"method": "r²SCAN", "program": "dft", "energy_above_hull_meV_per_atom": 3}, "notes_on_the_results": {"notes": ["By their coarse meshes of k-points, the list's energies can be several meV off.", "The magnetic order is undecided, since the lowest states are too close to rank with confidence. One of them has opposed spins and no net moment, and the values are for another.", "This is the lowest state found from 14 collinear starts. The list's distances and energies, per Gd, are from rougher runs with fewer k-points, on the structure relaxed from parallel spins. With the full k-points, and relaxed only where that promised a gain, the best other state lies 2.9 meV per Gd higher. The list leaves out further states, from +5.0 up."]}}